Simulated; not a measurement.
{"formula": "Ta3B4", "space_group": "Immm", "property": "electric field gradients and quadrupole couplings", "method": {"name": "r²SCAN", "program": "dft", "known_error": "In our tests on 74 crystals, 83 quadrupole couplings of various elements lay typically 10% from the measured ones, and within 25% four times in five, though small ones can be far off."}, "notes": ["The gradients are for atoms at rest. Vzz is the tensor's principal value of largest size. A coupling is the size of eQVzz/h, for the isotope's tabulated quadrupole moment Q (Stone, IAEA, INDC(NDS)-0833, 2021). A site's number counts its element's sites in the structure's order.", "Spin–orbit coupling is left out, which can move the gradients at and beside Ta. In our tests it moved some heavy elements' by next to nothing, and Bi's in Bi₂Se₃ by over half."], "caution": "Some of these results are doubtful; see the notes after them.", "values": {"sites": {"Ta1": {"Vzz_1e21_V_per_m2": 10.8, "asymmetry": 0.98, "isotope": "181Ta", "quadrupole_coupling_size_MHz": 829, "highest_NQR_line_MHz": 159}, "Ta2": {"Vzz_1e21_V_per_m2": -3.83, "asymmetry": 0.99, "isotope": "181Ta", "quadrupole_coupling_size_MHz": 294, "highest_NQR_line_MHz": 56.3}, "B1": {"Vzz_1e21_V_per_m2": 0.33, "asymmetry": 0.18, "Vzz_axis": "along a", "isotope": "11B", "quadrupole_coupling_size_MHz": 0.321, "highest_NQR_line_MHz": 0.162}, "B2": {"Vzz_1e21_V_per_m2": -0.29, "asymmetry": 0.26, "Vzz_axis": "along b", "isotope": "11B", "quadrupole_coupling_size_MHz": 0.287, "highest_NQR_line_MHz": 0.145}}}, "structure": {"cell": {"a": 3.134, "b": 3.285, "c": 14.01}, "sites": [["Ta", "2a", 0, 0, 0], ["Ta", "4j", 0.5, 0, 0.1852], ["B", "4i", 0, 0, 0.4358], ["B", "4j", 0.5, 0, 0.3666]], "relaxed_in": "r²SCAN", "starting_structure": "a calculated one from the Materials Project"}, "ground_state": {"method": "r²SCAN", "program": "dft", "energy_above_hull_meV_per_atom": 0, "magnetic_order": "none"}, "notes_on_the_results": {"notes": ["By Löwdin's projections, B1's p orbital along the axis of Vzz holds 0.83 electrons, and the two across it 0.90 each on average; B2's p orbital along the axis of Vzz holds 0.94 electrons, and the two across it 0.87 each on average. These counts move charge from anions to cations, so they compare only between sites with like neighbours, and to about 0.03 electron. In our tests an imbalance of under 0.2 electron followed the gradient poorly.", "At Ta1 and Ta2, a coarser mesh of k-points may change the gradient by up to a quarter, or by 0.04 × 10²¹ V/m² where it is small.", "Where the asymmetry is near 1, Vzz's sign and axis say little."]}, "run_times": {"this_property": ["r²SCAN single point with electric field gradients, 2 runs (7 atoms): 6 s (2,700 k-points) and 11 s (5,400 k-points) on 16 vCPUs (AMD EPYC).", "r²SCAN single point (7 atoms, 1,296 k-points): 12 s on 4 vCPUs (AMD EPYC).", "Together these used 5.3 vCPU-minutes."]}}